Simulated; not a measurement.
{"material": "amorphous Si₃N₄", "defect": "Nb in place of Si", "method": "These results are calculated by density functional theory, in the hybrid HSE06 unless a key names another functional. The film is modelled by 6 periodic cells, with no surface, which were chosen from 32 for a low energy, a wide gap and few dangling bonds. First learned NEP potentials quenched them from the melt at about 20 K/ps and a chosen density, with springs against gas molecules, and the learned PET-MAD-S 1.6 annealed those. r²SCAN then aged each by keeping whichever of over 100 local disturbances lowered it, and r²SCAN+rVV10 relaxed it to zero stress. Plain r²SCAN then relaxed its atoms once more. Each site is a random Si atom of a cell. The film only relaxes about the defect, and isn't melted or annealed with it, so an impurity that was there during growth may be bonded otherwise. Our plane-wave PAW DFT code relaxed each charge at fixed volume and spin, first in r²SCAN (500 eV) from distorted starts and from the neighbouring charges' structures, and then in HSE06 (450 eV) from the best of those, at Γ. Spin–orbit coupling and zero-point motion are left out. Charged cells have Kumagai and Oba's correction, and vertical levels that of Gake et al., both in our own code, with the film's dielectric constants from perturbation theory in r²SCAN, at Γ in one to three of its cells.", "known_error": "In our tests, mostly on vacancies, H and main-group guests in oxides and nitrides, a site's thermodynamic level in HSE06 moved by 0.05 eV in VASP at the same structures (root mean square), by 0.2 in a cell four times as large, and by 0.2 with 60% more starts, which moved a mean of six sites by 0.1. Most hardly moved, and a few by 1 eV or more. Those starts moved HSE06's vertical levels by 0.4 eV, and formation energies in both HSE06 and r²SCAN by 0.2, apart from two sites in Si₃N₄. Where we compared them, HSE06's gaps of such cells lay from about 1.5 eV under measured ones (SiO₂ and AlN) to about 1 over (Nb₂O₅), so whether a level near an edge is in a real film's gap isn't settled.", "check_against_measurements": "We found no measured level of an identified defect in an amorphous nitride. In HSE06, eleven vertical levels in amorphous oxides were 0.9 eV from measured absorption, photoemission and detrapping energies (root mean square), which misses our bar of 0.6, though an absorption also has the attraction that these leave out. The error in a change was 1.2 eV, against 2.1 for predicting none. HSE06's thermodynamic levels in two silicate glasses failed against redox potentials in melts: under 80% of pairs were in order, and changes were worse than predicting none. A melt compensates each charge and these cells don't, and the errors follow the defect's charge, by about 1 eV for each unit.", "definitions": "A level is the Fermi level at which two relaxed charges are equal in energy, whatever barrier lies between them. A vertical level keeps the atoms of its first charge, and has no attraction between electron and hole. Each method's edges are its own highest filled and lowest empty levels of the same cell with nothing added. They can be tail states, and they and the film's own traps can lie on the miscoordinated atoms that a fast quench leaves. U is the level at which a charge gains an electron less that at which it loses one. It is given only at sites where every carrier is on or beside the defect, and the spin on the Nb changes in both steps with no bond between anions made or broken, so its mean needn't be the difference of the mean levels. A carrier counts as spread if under about half of it lies in a sphere of 15 atoms' volume. So small a cell can't hold a shallow, hydrogen-like state. A state with no unpaired electron is spin-restricted. Each method has its own state of each charge, which is the lowest that it found, except that one with a spread carrier has to be 0.7 eV lower to count, and one with a carrier trapped elsewhere 0.5 eV. Charges that weren't tried can be lower, as the film itself can trap further carriers. A bond is any contact within 0.45 Å of the covalent radii's sum that no third atom bridges at over 80°. Formation energies have the Fermi level at the method's own valence edge, and exchange atoms with bcc Nb and Si. They leave out what the glass itself gained, where undoing the defect shows a gain. If the Nb held all the change, its formal valence would be the charge plus 4. An atom's spin or share is that in its Voronoi cell.", "charges_tried": ["+1", "0", "−1"], "site": "1 of 6", "place_angstrom": [3.72, 9.75, 2.94], "bonds_of_the_Si_that_was_there_in_r2scan": "N at 1.69, N at 1.72, N at 1.73, N at 1.73 Å", "the_host_cells_atoms_by_number_of_bonds_in_r2scan": {"N": {"2": 2, "3": 59, "4": 3}, "Si": {"4": 47, "5": 1}}, "structure_before_relaxing_made_from_the_r2scan_host": {"lattice_angstrom": [[10.575, -0.064, 0.261], [-0.064, 10.598, 0.263], [0.263, 0.264, 11.013]], "positions_angstrom": {"N1": [5.86, 10.84, 11.1], "N2": [1.04, 10.21, 10.11], "N3": [1.37, 6.85, 0.72], "N4": [6.43, 2.37, 1.78], "N5": [6.8, 9.66, 8.43], "N6": [8.39, 6.2, 10.45], "N7": [9.11, 1.7, 3.11], "N8": [3.41, 5.21, 10.64], "N9": [2.42, 2.71, 6.55], "N10": [6.67, 8.37, 11.04], "N11": [2.14, 8.82, 8.37], "N12": [4.31, 4.57, 7.54], "N13": [10.57, 7.93, 3.21], "N14": [2.46, 6.14, 8.75], "N15": [5.8, 4.85, 0.33], "N16": [7.61, 4.13, 3.67], "N17": [10.26, 10.36, 1.89], "N18": [6.0, 1.8, 7.98], "N19": [4.03, 0.7, 6.29], "N20": [7.78, 2.88, 6.27], "N21": [1.61, 2.52, 3.01], "N22": [7.38, 2.46, 10.07], "N23": [0.66, 5.0, 5.82], "N24": [8.38, 9.47, 3.97], "N25": [6.26, 0.21, 5.34], "N26": [8.85, 6.24, 7.53], "N27": [10.48, 2.3, 5.57], "N28": [8.78, 1.52, 8.12], "N29": [8.35, 6.68, 4.36], "N30": [3.2, 0.76, 8.81], "N31": [2.04, 1.33, 0.42], "N32": [7.31, 10.53, 1.84], "N33": [10.16, 8.44, 5.83], "N34": [1.06, 0.19, 6.83], "N35": [1.49, 5.61, 3.24], "N36": [4.04, 6.52, 1.69], "N37": [0.43, 5.0, 10.42], "N38": [5.37, 7.15, 4.33], "N39": [10.44, 2.09, 10.45], "N40": [3.53, 3.65, 1.97], "N41": [6.86, 6.54, 2.11], "N42": [10.54, 3.8, 8.13], "N43": [7.3, 8.27, 6.18], "N44": [0.49, 6.99, 7.58], "N45": [6.46, 5.39, 5.93], "N46": [9.54, 5.72, 2.01], "N47": [3.12, 4.54, 4.73], "N48": [3.68, 8.89, 10.78], "N49": [2.29, 3.32, 9.22], "N50": [8.63, 10.54, 10.34], "N51": [7.07, 4.43, 8.45], "N52": [9.64, 9.11, 8.41], "N53": [4.94, 8.86, 2.1], "N54": [4.69, 2.59, 10.42], "N55": [8.99, 0.14, 5.95], "N56": [4.15, 0.78, 2.23], "N57": [5.3, 2.98, 5.49], "N58": [2.66, 7.0, 5.89], "N59": [3.76, 9.32, 4.57], "N60": [6.28, 6.78, 8.38], "N61": [2.3, 9.06, 2.24], "N62": [4.75, 8.52, 6.75], "N63": [8.3, 3.71, 0.99], "N64": [0.56, 10.64, 4.13], "Si65": [5.8, 1.62, 9.67], "Si66": [0.72, 9.53, 2.73], "Si67": [7.63, 9.87, 5.49], "Si68": [2.42, 4.09, 3.21], "Si69": [4.95, 8.96, 0.35], "Si70": [2.12, 7.3, 7.59], "Si71": [2.7, 9.78, 9.67], "Si72": [0.77, 0.85, 11.01], "Si73": [4.17, 4.9, 0.93], "Si74": [7.39, 2.81, 8.03], "Si75": [10.58, 10.13, 5.98], "Si76": [6.89, 6.89, 5.23], "Si77": [8.92, 1.62, 9.87], "Si78": [9.34, 8.07, 4.35], "Si79": [0.84, 3.38, 6.35], "Si80": [9.26, 5.02, 0.46], "Si81": [5.87, 5.29, 7.54], "Si82": [10.4, 5.42, 7.49], "Si83": [5.35, 7.23, 2.63], "Si84": [7.79, 5.95, 8.82], "Si85": [7.97, 2.89, 2.5], "Si86": [0.63, 3.56, 9.45], "Si87": [6.81, 3.87, 5.22], "Si88": [6.26, 8.34, 7.6], "Si89": [1.91, 5.74, 4.95], "Si90": [9.7, 7.76, 7.34], "Si91": [5.56, 1.5, 6.33], "Si92": [8.32, 10.19, 8.65], "Si93": [6.71, 3.36, 0.37], "Si94": [8.81, 0.06, 2.5], "Si95": [3.34, 4.7, 8.97], "Si96": [7.46, 9.94, 11.36], "Si97": [8.1, 5.7, 3.0], "Si98": [3.16, 2.06, 9.98], "Si99": [0.45, 6.52, 2.19], "Si100": [6.74, 6.39, 0.4], "Si101": [1.89, 6.0, 10.43], "Si102": [9.05, 1.78, 6.37], "Si103": [2.88, 2.01, 1.82], "Si104": [3.81, 3.69, 6.05], "Si105": [0.2, 1.76, 3.68], "Si106": [4.66, 10.0, 5.84], "Si107": [2.61, 1.06, 7.12], "Si108": [0.65, 9.73, 8.48], "Si109": [2.79, 7.73, 1.17], "Si110": [4.08, 7.78, 5.33], "Si111": [5.81, 0.81, 1.54], "Nb112": [3.72, 9.75, 2.94]}}, "gap_in_hse06_ev": 4.44, "gap_in_r2scan_ev": 3.48, "levels": [{"charges": "+1/0", "above_valence_edge_in_hse06_ev": 2.11, "below_conduction_edge_in_hse06_ev": 2.32, "above_valence_edge_in_r2scan_ev": 1.54}, {"charges": "0/−1", "above_valence_edge_in_hse06_ev": 2.17, "below_conduction_edge_in_hse06_ev": 2.27, "above_valence_edge_in_r2scan_ev": 1.45}], "vertical_levels": [{"from_charge": "+1", "to_charge": "0", "above_valence_edge_in_hse06_ev": 2.92, "below_conduction_edge_in_hse06_ev": 1.51}, {"from_charge": "0", "to_charge": "+1", "above_valence_edge_in_hse06_ev": 1.31, "below_conduction_edge_in_hse06_ev": 3.13}, {"from_charge": "0", "to_charge": "−1", "above_valence_edge_in_hse06_ev": 3.97, "below_conduction_edge_in_hse06_ev": 0.47}, {"from_charge": "−1", "to_charge": "0", "above_valence_edge_in_hse06_ev": 0.43, "below_conduction_edge_in_hse06_ev": 4.0}], "u_by_charge_in_hse06_ev": {"0": 0.05}, "states_in_hse06": [{"charge": "+1", "unpaired_electrons": 0, "lowest_of_the_charges_tried_at_fermi_levels": "below 2.11 eV", "formation_energy_in_r2scan_ev": 1.47, "correction_included_in_hse06_ev": 0.39, "bonds_of_the_added_Nb": "N at 1.86, N at 1.88, N at 1.91, N at 1.92 Å", "unpaired_electrons_tried_in_either_method": [0], "starts": {"HSE06": 1, "r²SCAN": 6}, "largest_force_ev_per_angstrom": 0.011, "relaxed_positions_of_atoms_that_moved_over_0.15_angstrom": {"N56": [4.17, 1.02, 2.17], "N59": [3.75, 9.25, 4.78], "N61": [2.15, 9.0, 2.13], "N62": [4.8, 8.43, 6.87], "Si103": [2.84, 2.13, 1.74], "Si106": [4.7, 9.93, 6.03], "Si110": [4.13, 7.69, 5.46], "Nb112": [3.6, 9.86, 3.03]}}, {"charge": "0", "unpaired_electrons": 1, "carriers": "on or beside the defect", "lowest_of_the_charges_tried_at_fermi_levels": "above 2.11 eV and below 2.17 eV", "formation_energy_in_r2scan_ev": 3.01, "bonds_of_the_added_Nb": "N at 1.92, N at 1.93, N at 1.96, N at 1.98 Å", "atoms_with_most_spin": [{"atom": "Nb112", "spin": 0.69}], "unpaired_electrons_tried_in_either_method": [1], "starts": {"HSE06": 1, "r²SCAN": 8}, "largest_force_ev_per_angstrom": 0.045, "relaxed_positions_of_atoms_that_moved_over_0.15_angstrom": {"N56": [4.23, 1.07, 2.16], "N59": [3.64, 9.23, 4.87], "N61": [2.16, 8.97, 2.14], "N62": [4.79, 8.42, 6.9], "Si106": [4.65, 9.91, 6.04], "Si110": [4.11, 7.7, 5.46], "Nb112": [3.55, 9.97, 3.1]}}, {"charge": "−1", "unpaired_electrons": 0, "carriers": "on or beside the defect", "lowest_of_the_charges_tried_at_fermi_levels": "above 2.17 eV", "formation_energy_in_r2scan_ev": 4.46, "correction_included_in_hse06_ev": 0.04, "bonds_of_the_added_Nb": "N at 1.77, N at 1.93, N at 2.03, N at 2.07, Si at 2.63 Å", "unpaired_electrons_tried_in_either_method": [0, 2], "starts": {"HSE06": 1, "r²SCAN": 20}, "largest_force_ev_per_angstrom": 0.01, "relaxed_positions_of_atoms_that_moved_over_0.15_angstrom": {"N21": [1.19, 2.85, 2.9], "N31": [1.93, 1.43, 0.36], "N32": [7.49, 10.42, 1.71], "N35": [1.47, 5.79, 3.3], "N40": [3.28, 3.74, 1.91], "N53": [4.85, 8.67, 1.92], "N56": [3.25, 1.12, 2.78], "N59": [3.72, 9.27, 4.81], "N62": [4.79, 8.42, 6.87], "Si68": [2.26, 4.23, 3.19], "Si96": [7.52, 9.88, 11.24], "Si103": [2.45, 2.21, 1.82], "Si105": [0.06, 1.84, 3.69], "Si106": [4.65, 9.94, 6.05], "Si111": [6.0, 0.62, 1.66], "Nb112": [3.85, 10.08, 3.07]}}]}